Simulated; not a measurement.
{"material": "amorphous SiO₂/largely crystalline HfO₂ with an oxide layer of Lu", "family": "dipole layers between amorphous silica and largely crystalline hafnia", "design": {"dopant": "Lu", "codopant": null, "share": 50}, "added_cations_1e14_per_cm2": {"Lu": 7.26}, "method": "Learned potentials made this structure. NEP89 quenched the two films, and PET-MAD relaxed them, and then, with every mass set to 25 u, melted the middle of the stack at 5000 K, held it at 3200 K for 4.5 ps, cooled it to 1400 K in 9 ps and then to 100 K, and relaxed it. r²SCAN at 500 eV (PAW, Γ point, dipole correction) then relaxed it for up to 12 steps, towards 0.12 eV/Å. Atoms tagged 0 stayed where the potentials put them, and those tagged 2 moved as one body. The undoped stacks' and crystalline oxides' values were calculated beforehand in the DFT code, with the same PAW files. A threshold shift is the vacuum step of a blank, which is the same stack with a layer of HfO₂, less this stack's.", "check_against_measurements": "This method missed its check: for six elements, differences between mean shifts were 0.32 V off, where 0.25 was allowed and predicting no change gives 0.44. That supports a large change's direction, and not its size. The other quantities are unchecked. No measured shift was compared for Lu.", "limits": "There is no silicon channel, gate metal or fixed charge, and the layer was put at the interface by hand. The potentials have no explicit long-range electrostatics. PET-MAD's energies favour large dipoles more than r²SCAN's do, so it probably exaggerates differences between layers. The slab's free faces can set its gap. The melt's height is fixed by an assumed volume for each oxide, which the added thickness mostly repeats.", "note": "This is one small glass. Its step scatters from glass to glass by 0.6 to 1.2 V, depending on the layer, so only the mean of many is a prediction. A state's shares are as the DFT code divides it among the atoms, and another division would give other shares.", "zero_of_the_shifts": "The blank only adds HfO₂ to HfO₂, which should shift nothing, yet its vacuum step lies 0.26 ± 0.05 V from that of the stack with no layer, for an unknown cause. So the zero of these shifts is unsure by about that much, and those from the blank were mostly more negative than the measured ones. This layer's mean shift is negative from the blank and positive from the stack with no layer, so the calculation doesn't show which way it moves a threshold.", "threshold_shift_of_all_cells_V": {"mean": -0.252, "standard_error": 0.076, "cells": 128, "mean_from_the_stack_with_no_layer": 0.013}, "r2SCAN": {"vacuum_step_hafnia_less_silica_eV": -1.403, "slab_gap_eV": 4.313, "highest_filled_state_shares": {"Si": 0.0, "O": 0.94, "Hf": 0.05, "Lu": 0.01}, "lowest_empty_state_shares": {"Si": 0.02, "O": 0.52, "Hf": 0.33, "Lu": 0.13}, "threshold_shift_V": -0.202, "largest_force_left_eV_per_angstrom": 0.086, "dopants": {"Lu": {"effective_coordination_number": 5.39, "oxygen_bond_angstrom": 2.225, "share_of_its_oxygens_on_Si": 0.47, "share_of_its_oxygens_on_Hf": 0.63}}, "Si_O_Si_bridges": 41, "oxygens_on_one_Si": 14, "O_O_bonds": 0}, "structure_from_the_learned_potentials": {"cell_angstrom": [10.5, 10.5, 29.0], "elements": "Si Si O O Si O O Si O Si Si Si O O O O Si Si O O O O Si O O O O O Si O Si O O O O O Si O Si O Si O O O O O O O O O Si O Si Si Si Si O Si O O O O O Si Si O O O O O O Si O Hf O Hf O O O O O O O O O Hf O Hf Hf O O O O O O Hf Hf O Hf Hf O O O O O O Hf Hf O Hf Hf Hf O O Hf O Hf O O Hf O Hf O O Hf Hf O Hf O O O O O O Hf O O O O Hf O Hf O O O Lu Lu Lu O O O Lu O Lu O O O O Lu O O Lu O Lu", "tags": "01100001000110100010110101011010010101101011100000010111000111101101010122212111112121121221121211112112222111212221222222221211222111221122111111111111111111111111", "positions_angstrom": [[4.136, 7.156, 6.274], [6.387, 10.338, 13.459], [7.638, 3.02, 11.248], [8.192, 3.64, 8.593], [0.783, 10.255, 5.926], [3.46, 0.611, 8.959], [5.888, 6.121, 8.493], [3.801, 6.431, 11.52], [10.328, 5.417, 7.871], [1.398, 2.364, 6.42], [1.23, 7.497, 5.846], [5.682, 4.178, 14.861], [7.057, 8.932, 12.922], [1.045, 3.868, 5.996], [2.703, 2.697, 10.124], [9.166, 0.664, 8.792], [3.33, 0.616, 7.351], [4.938, 7.411, 8.89], [4.399, 7.447, 10.398], [4.761, 0.127, 6.812], [5.994, 3.528, 13.381], [6.404, 5.642, 15.103], [5.347, 4.935, 7.471], [3.059, 0.364, 11.598], [4.253, 4.158, 8.38], [4.039, 4.22, 15.182], [7.31, 9.97, 7.028], [0.951, 6.198, 10.02], [9.983, 6.399, 10.768], [4.71, 5.647, 6.155], [8.67, 3.636, 10.162], [0.608, 2.029, 7.801], [0.932, 1.259, 5.291], [1.034, 0.656, 10.018], [3.703, 7.352, 7.833], [3.479, 5.051, 10.767], [5.804, 9.42, 7.096], [5.159, 3.044, 10.818], [0.318, 4.612, 14.911], [8.168, 1.87, 6.646], [10.464, 1.533, 9.205], [9.794, 10.191, 6.523], [3.723, 7.61, 15.33], [4.889, 9.86, 14.067], [1.252, 5.788, 14.132], [0.265, 6.257, 5.402], [1.03, 7.616, 7.475], [5.348, 8.243, 6.028], [2.071, 10.156, 6.945], [5.714, 8.797, 8.6], [7.937, 3.423, 7.019], [10.019, 2.75, 10.166], [8.584, 0.428, 7.27], [2.599, 1.064, 10.249], [3.936, 3.734, 9.971], [1.16, 7.079, 13.121], [6.418, 3.913, 6.842], [10.377, 4.962, 6.309], [2.784, 7.264, 5.418], [8.807, 8.351, 15.346], [1.034, 8.532, 13.797], [9.036, 5.106, 10.78], [0.285, 3.179, 14.145], [0.256, 6.779, 8.64], [6.231, 2.688, 11.994], [10.206, 7.031, 12.258], [2.973, 2.084, 6.722], [9.507, 7.416, 9.53], [0.846, 8.879, 5.075], [9.38, 5.206, 15.18], [8.918, 4.305, 6.064], [0.761, 1.655, 14.485], [3.566, 0.371, 23.861], [10.185, 7.368, 22.397], [6.052, 2.119, 22.097], [6.092, 0.688, 18.767], [6.049, 5.618, 22.104], [0.138, 9.27, 18.138], [10.034, 5.879, 18.143], [2.27, 0.33, 19.417], [4.635, 3.954, 20.16], [2.438, 7.109, 12.147], [0.8, 9.117, 22.105], [10.285, 2.142, 18.351], [0.798, 5.62, 22.11], [0.917, 7.475, 18.636], [2.036, 3.875, 19.923], [2.272, 2.12, 23.489], [7.558, 9.655, 16.402], [8.814, 3.868, 23.866], [8.775, 2.124, 21.901], [8.064, 8.172, 17.906], [9.962, 0.269, 20.286], [3.528, 2.126, 21.905], [4.638, 2.107, 18.246], [10.185, 3.869, 22.394], [4.209, 9.148, 16.597], [2.235, 2.473, 17.767], [0.766, 3.97, 18.335], [8.852, 1.894, 19.785], [6.05, 9.118, 22.102], [2.419, 1.598, 14.432], [9.658, 3.936, 20.077], [3.526, 9.117, 21.908], [3.563, 3.868, 23.863], [8.772, 5.618, 21.909], [2.271, 5.618, 23.494], [3.439, 9.112, 19.808], [5.084, 9.227, 18.549], [8.675, 9.208, 19.675], [2.271, 9.117, 23.492], [1.031, 0.575, 17.683], [8.814, 0.371, 23.856], [8.812, 7.369, 23.867], [7.52, 9.117, 23.49], [10.011, 7.464, 20.191], [10.188, 0.369, 22.388], [6.373, 3.867, 23.915], [3.523, 5.618, 21.907], [7.522, 2.12, 23.486], [3.563, 7.368, 23.862], [4.938, 0.369, 22.391], [6.375, 0.371, 23.915], [1.123, 3.867, 23.921], [3.378, 5.638, 19.792], [7.52, 5.617, 23.492], [6.017, 3.159, 16.1], [3.256, 2.16, 19.728], [1.125, 0.37, 23.915], [1.122, 7.371, 23.925], [6.372, 7.369, 23.918], [4.559, 5.689, 17.996], [4.631, 0.49, 20.29], [2.789, 8.337, 17.913], [4.934, 3.868, 22.39], [8.774, 9.115, 21.907], [2.039, 5.745, 18.2], [7.477, 7.422, 20.205], [0.8, 2.12, 22.102], [4.935, 7.366, 22.391], [2.83, 0.099, 16.519], [8.725, 5.868, 19.776], [7.349, 0.144, 20.269], [2.14, 7.454, 20.191], [0.297, 0.514, 13.413], [3.863, 2.02, 16.162], [6.102, 7.29, 18.612], [8.238, 6.451, 16.327], [0.25, 1.09, 15.918], [7.596, 0.17, 14.566], [5.682, 0.242, 16.676], [9.351, 9.346, 13.615], [7.111, 2.504, 19.069], [2.568, 10.191, 13.433], [4.827, 6.279, 12.715], [7.377, 5.476, 18.265], [4.653, 7.28, 20.246], [6.14, 8.141, 16.276], [5.882, 3.928, 18.146], [1.184, 4.426, 16.278], [8.112, 0.235, 17.995], [5.622, 7.512, 14.122], [6.221, 1.104, 12.438], [3.065, 5.777, 16.23]]}, "structure_after_r2SCAN": {"cell_angstrom": [10.5, 10.5, 29.0], "elements": "Si Si O O Si O O Si O Si Si Si O O O O Si Si O O O O Si O O O O O Si O Si O O O O O Si O Si O Si O O O O O O O O O Si O Si Si Si Si O Si O O O O O Si Si O O O O O O Si O Hf O Hf O O O O O O O O O Hf O Hf Hf O O O O O O Hf Hf O Hf Hf O O O O O O Hf Hf O Hf Hf Hf O O Hf O Hf O O Hf O Hf O O Hf Hf O Hf O O O O O O Hf O O O O Hf O Hf O O O Lu Lu Lu O O O Lu O Lu O O O O Lu O O Lu O Lu", "tags": "01100001000110100010110101011010010101101011100000010111000111101101010122212111112121121221121211112112222111212221222222221211222111221122111111111111111111111111", "positions_angstrom": [[4.136, 7.156, 6.274], [6.452, 10.572, 13.291], [7.714, 3.046, 11.191], [8.192, 3.64, 8.593], [0.783, 10.255, 5.926], [3.46, 0.611, 8.959], [5.888, 6.121, 8.493], [3.773, 6.502, 11.488], [10.328, 5.417, 7.871], [1.398, 2.364, 6.42], [1.23, 7.497, 5.846], [5.789, 4.516, 14.613], [7.06, 9.166, 12.702], [1.045, 3.868, 5.996], [2.719, 2.721, 10.145], [9.166, 0.664, 8.792], [3.33, 0.616, 7.351], [4.938, 7.411, 8.89], [4.461, 7.48, 10.398], [4.761, 0.127, 6.812], [6.075, 3.801, 13.179], [6.556, 5.947, 14.851], [5.347, 4.935, 7.471], [3.128, 0.396, 11.578], [4.253, 4.158, 8.38], [4.146, 4.586, 14.939], [7.31, 9.97, 7.028], [0.929, 6.21, 10.023], [9.961, 6.471, 10.743], [4.71, 5.647, 6.155], [8.729, 3.69, 10.129], [0.608, 2.029, 7.801], [0.932, 1.259, 5.291], [1.046, 0.672, 10.016], [3.703, 7.352, 7.833], [3.431, 5.118, 10.75], [5.804, 9.42, 7.096], [5.219, 3.204, 10.696], [0.411, 4.896, 14.684], [8.168, 1.87, 6.646], [10.471, 1.543, 9.201], [9.794, 10.191, 6.523], [3.817, 7.991, 15.037], [5.011, 10.118, 14.016], [1.364, 6.112, 14.006], [0.265, 6.257, 5.402], [1.03, 7.616, 7.475], [5.348, 8.243, 6.028], [2.071, 10.156, 6.945], [5.714, 8.797, 8.6], [7.937, 3.423, 7.019], [10.072, 2.8, 10.131], [8.584, 0.428, 7.27], [2.616, 1.088, 10.248], [3.907, 3.802, 9.956], [1.189, 7.351, 12.958], [6.418, 3.913, 6.842], [10.377, 4.962, 6.309], [2.784, 7.264, 5.418], [8.966, 8.664, 15.046], [1.064, 8.816, 13.593], [9.036, 5.166, 10.771], [0.361, 3.527, 13.812], [0.256, 6.779, 8.64], [6.265, 2.867, 11.87], [10.201, 7.21, 12.176], [2.973, 2.084, 6.722], [9.498, 7.454, 9.482], [0.846, 8.879, 5.075], [9.469, 5.476, 14.931], [8.918, 4.305, 6.064], [0.863, 2.015, 14.171], [3.773, 0.785, 23.524], [10.392, 7.783, 22.061], [6.259, 2.533, 21.761], [6.284, 1.084, 18.439], [6.256, 6.032, 21.768], [0.301, 9.665, 17.817], [10.175, 6.301, 17.793], [2.465, 0.718, 19.087], [4.835, 4.359, 19.822], [2.43, 7.312, 11.958], [1.007, 9.531, 21.768], [10.45, 2.529, 18.037], [1.005, 6.034, 21.774], [1.094, 7.878, 18.308], [2.232, 4.272, 19.621], [2.48, 2.534, 23.153], [7.754, 9.992, 16.139], [9.021, 4.282, 23.529], [8.982, 2.538, 21.565], [8.25, 8.56, 17.61], [10.175, 0.681, 19.948], [3.735, 2.54, 21.569], [4.805, 2.47, 17.917], [10.392, 4.283, 22.058], [4.411, 9.536, 16.273], [2.4, 2.841, 17.491], [0.912, 4.347, 18.074], [9.015, 2.283, 19.461], [6.257, 9.532, 21.765], [2.512, 1.998, 14.116], [9.862, 4.354, 19.738], [3.733, 9.531, 21.572], [3.77, 4.282, 23.527], [8.979, 6.032, 21.572], [2.478, 6.032, 23.157], [3.614, 9.509, 19.478], [5.255, 9.625, 18.238], [8.879, 9.617, 19.356], [2.478, 9.531, 23.156], [1.185, 0.969, 17.389], [9.021, 0.786, 23.519], [9.02, 7.783, 23.531], [7.728, 9.531, 23.153], [10.206, 7.868, 19.862], [10.396, 0.783, 22.052], [6.58, 4.282, 23.578], [3.73, 6.032, 21.571], [7.729, 2.534, 23.149], [3.77, 7.782, 23.526], [5.145, 0.784, 22.054], [6.582, 0.785, 23.578], [1.33, 4.281, 23.584], [3.544, 6.038, 19.466], [7.727, 6.032, 23.156], [6.116, 3.489, 15.834], [3.447, 2.543, 19.413], [1.332, 0.784, 23.579], [1.33, 7.785, 23.588], [6.579, 7.783, 23.581], [4.701, 6.096, 17.667], [4.831, 0.895, 19.964], [2.959, 8.74, 17.591], [5.142, 4.282, 22.053], [8.982, 9.529, 21.57], [2.174, 6.131, 17.892], [7.661, 7.826, 19.895], [1.008, 2.535, 21.765], [5.142, 7.781, 22.055], [2.997, 0.461, 16.134], [8.903, 6.291, 19.451], [7.56, 0.576, 19.95], [2.318, 7.854, 19.868], [0.386, 0.816, 13.178], [3.924, 2.454, 15.865], [6.257, 7.679, 18.305], [8.404, 6.8, 16.064], [0.406, 1.484, 15.636], [7.756, 0.451, 14.258], [5.941, 0.57, 16.395], [9.436, 9.657, 13.306], [7.293, 2.903, 18.721], [2.655, 10.411, 13.476], [4.754, 6.383, 12.725], [7.532, 5.862, 17.975], [4.831, 7.676, 19.924], [6.312, 8.437, 16.004], [6.03, 4.324, 17.844], [1.298, 4.681, 16.022], [8.332, 0.614, 17.693], [5.726, 7.767, 13.89], [6.141, 1.308, 12.308], [3.155, 6.159, 15.927]]}, "run_times": ["melt and quench of 2 cells with the learned potential PET-MAD, 64 runs (164 atoms): 2,737 to 4,659 s each on 4 vCPUs (AMD EPYC, Intel Xeon).", "r²SCAN relaxation, 128 runs (164 atoms): 130 to 1,307 s each on 16 vCPUs (AMD EPYC, Intel Xeon).", "HSE06 single point, 4 runs (164 atoms): 473 to 563 s each on 16 vCPUs (AMD EPYC)."]}